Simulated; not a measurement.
{"material": "amorphous SiO₂/largely crystalline HfO₂ with an oxide layer of 75% Zr and 25% B", "family": "dipole layers between amorphous silica and largely crystalline hafnia", "design": {"dopant": "B", "codopant": "Zr", "share": 75}, "added_cations_1e14_per_cm2": {"B": 1.81, "Zr": 5.44}, "method": "Learned potentials made this structure. NEP89 quenched the two films, and PET-MAD relaxed them, and then, with every mass set to 25 u, melted the middle of the stack at 5000 K, held it at 3200 K for 4.5 ps, cooled it to 1400 K in 9 ps and then to 100 K, and relaxed it. r²SCAN at 500 eV (PAW, Γ point, dipole correction) then relaxed it for up to 12 steps, towards 0.12 eV/Å. Atoms tagged 0 stayed where the potentials put them, and those tagged 2 moved as one body. The undoped stacks' and crystalline oxides' values were calculated beforehand in the DFT code, with the same PAW files. A threshold shift is the vacuum step of a blank, which is the same stack with a layer of HfO₂, less this stack's.", "check_against_measurements": "This method missed its check: for six elements, differences between mean shifts were 0.32 V off, where 0.25 was allowed and predicting no change gives 0.44. That supports a large change's direction, and not its size. The other quantities are unchecked. No measured shift was compared for B. No measured shift was compared for Zr.", "limits": "There is no silicon channel, gate metal or fixed charge, and the layer was put at the interface by hand. The potentials have no explicit long-range electrostatics. PET-MAD's energies favour large dipoles more than r²SCAN's do, so it probably exaggerates differences between layers. The slab's free faces can set its gap. The melt's height is fixed by an assumed volume for each oxide, which the added thickness mostly repeats.", "note": "This is one small glass. Its step scatters from glass to glass by 0.6 to 1.2 V, depending on the layer, so only the mean of many is a prediction. A state's shares are as the DFT code divides it among the atoms, and another division would give other shares.", "zero_of_the_shifts": "The blank only adds HfO₂ to HfO₂, which should shift nothing, yet its vacuum step lies 0.26 ± 0.05 V from that of the stack with no layer, for an unknown cause. So the zero of these shifts is unsure by about that much, and those from the blank were mostly more negative than the measured ones. This layer's mean shift is negative from the blank and positive from the stack with no layer, so the calculation doesn't show which way it moves a threshold.", "threshold_shift_of_all_cells_V": {"mean": -0.106, "standard_error": 0.074, "cells": 128, "mean_from_the_stack_with_no_layer": 0.158}, "r2SCAN": {"vacuum_step_hafnia_less_silica_eV": -1.118, "slab_gap_eV": 4.307, "highest_filled_state_shares": {"Si": 0.0, "O": 0.95, "Hf": 0.05, "Zr": 0.0, "B": 0.0}, "lowest_empty_state_shares": {"Si": 0.0, "O": 0.33, "Hf": 0.16, "Zr": 0.5, "B": 0.01}, "threshold_shift_V": -0.286, "largest_force_left_eV_per_angstrom": 0.181, "dopants": {"B": {"effective_coordination_number": 2.97, "oxygen_bond_angstrom": 1.371, "share_of_its_oxygens_on_Si": 0.17, "share_of_its_oxygens_on_Hf": 0.67}, "Zr": {"effective_coordination_number": 4.98, "oxygen_bond_angstrom": 2.062, "share_of_its_oxygens_on_Si": 0.09, "share_of_its_oxygens_on_Hf": 0.74}}, "Si_O_Si_bridges": 46, "oxygens_on_one_Si": 4, "O_O_bonds": 0}, "structure_from_the_learned_potentials": {"cell_angstrom": [10.5, 10.5, 29.0], "elements": "Si O Si O O Si Si O Si O O O O Si O Si O O O O Si O Si O O Si Si Si O O O O Si O O Si O O O Si O O O Si O Si O O O O O O O Si Si O O O O O O O Si Si Si O Si O O Si O O O Hf O O O Hf Hf O Hf O O O O O O O O O O Hf O O O Hf O O O Hf O O O O O Hf O O O Hf O Hf O Hf Hf O Hf O O O O O Hf Hf O Hf Hf O O O Hf O Hf Hf O O Hf O O O Hf O Hf Hf O O O Zr B O O O O Zr O O O O B Zr Zr Zr O O Zr O O", "tags": "00001100011011111111101000011110101011010100110101001100111000000000110012211121221212212221111111212211222122122122121112221111221221122122211111111111111111111111111", "positions_angstrom": [[4.75, 7.036, 8.614], [2.42, 5.132, 5.868], [0.911, 1.338, 6.133], [9.968, 1.146, 5.364], [8.272, 0.323, 11.952], [7.189, 5.509, 9.293], [4.015, 5.354, 6.246], [6.361, 6.863, 8.824], [9.177, 10.267, 5.797], [10.268, 8.166, 9.851], [5.704, 0.313, 12.162], [8.077, 5.046, 7.966], [1.849, 3.482, 12.392], [4.279, 10.236, 12.68], [6.063, 4.401, 9.749], [0.182, 8.192, 11.434], [2.776, 4.882, 10.404], [9.68, 7.212, 12.222], [4.862, 1.82, 9.768], [2.236, 8.69, 9.29], [1.545, 4.685, 9.358], [4.184, 5.686, 7.854], [2.984, 8.225, 10.664], [8.884, 2.545, 8.078], [4.571, 6.675, 5.457], [6.017, 2.934, 6.22], [1.333, 4.062, 6.461], [6.911, 0.894, 11.299], [4.578, 9.342, 13.98], [7.73, 5.864, 13.311], [3.742, 9.372, 11.427], [9.097, 10.41, 7.437], [0.31, 3.45, 11.779], [2.568, 8.235, 5.477], [3.141, 0.859, 12.947], [8.727, 3.839, 7.105], [0.112, 9.739, 11.931], [6.96, 0.56, 9.69], [7.56, 3.459, 6.016], [8.802, 5.832, 12.102], [10.188, 4.301, 6.468], [6.854, 2.524, 11.358], [1.618, 2.688, 5.627], [0.97, 7.788, 8.829], [1.12, 6.179, 8.937], [9.794, 0.556, 11.452], [4.386, 8.223, 7.553], [10.333, 1.944, 12.075], [6.209, 0.022, 7.472], [9.836, 0.733, 9.851], [0.701, 8.116, 7.295], [10.209, 9.089, 5.276], [0.441, 3.816, 10.187], [3.135, 4.36, 11.885], [6.171, 10.5, 5.842], [0.667, 1.459, 7.732], [8.13, 5.766, 10.604], [4.468, 3.474, 11.731], [4.111, 7.203, 10.09], [5.818, 1.536, 5.381], [7.659, 10.104, 5.267], [1.819, 3.884, 7.983], [4.148, 8.184, 5.931], [5.887, 1.155, 8.582], [1.2, 8.951, 5.991], [4.926, 4.071, 5.828], [9.696, 1.158, 8.323], [5.078, 9.391, 5.341], [9.801, 4.562, 12.363], [5.54, 3.106, 10.583], [1.77, 10.483, 6.002], [5.759, 2.565, 7.791], [0.435, 0.615, 17.968], [4.283, 2.498, 23.309], [0.283, 9.502, 21.721], [6.711, 4.207, 19.87], [7.147, 0.213, 16.27], [5.09, 9.729, 19.613], [6.949, 7.748, 22.206], [2.002, 9.35, 18.327], [4.285, 5.997, 23.308], [3.14, 0.749, 23.731], [9.449, 7.896, 19.958], [5.582, 7.747, 23.679], [1.454, 7.682, 20.05], [0.285, 6.0, 21.72], [5.533, 9.501, 21.722], [6.975, 6.068, 18.069], [0.33, 4.248, 23.675], [8.059, 2.498, 21.917], [8.061, 5.998, 21.915], [2.936, 7.553, 18.064], [8.821, 5.221, 16.252], [9.402, 7.406, 15.584], [5.172, 5.844, 14.665], [5.446, 5.942, 19.578], [9.057, 9.393, 17.713], [1.404, 0.816, 20.106], [8.389, 4.248, 23.728], [0.186, 6.098, 19.591], [5.53, 2.499, 21.722], [3.141, 7.749, 23.73], [4.149, 4.223, 20.029], [4.286, 7.857, 19.522], [0.28, 2.497, 21.718], [9.534, 2.497, 23.305], [3.138, 4.249, 23.733], [1.44, 2.78, 18.006], [5.58, 4.247, 23.678], [9.537, 9.497, 23.309], [6.563, 0.819, 20.026], [9.534, 5.997, 23.306], [0.333, 0.749, 23.678], [7.898, 4.146, 17.95], [1.698, 4.248, 22.205], [2.811, 9.499, 21.918], [2.584, 0.814, 18.137], [5.533, 5.998, 21.721], [9.649, 6.709, 17.837], [6.716, 7.531, 20.178], [1.39, 4.321, 20.102], [8.391, 0.75, 23.733], [4.285, 9.499, 23.307], [6.948, 0.748, 22.207], [9.082, 2.349, 17.567], [0.252, 9.582, 19.507], [7.97, 7.788, 18.66], [3.962, 0.937, 19.844], [2.808, 2.499, 21.92], [2.812, 5.997, 21.919], [5.245, 2.528, 19.678], [5.581, 0.75, 23.68], [1.697, 0.748, 22.203], [7.06, 6.034, 15.14], [4.437, 10.391, 17.673], [8.06, 9.499, 21.925], [1.7, 7.748, 22.204], [2.213, 0.966, 16.084], [8.391, 7.746, 23.732], [0.332, 7.75, 23.677], [6.947, 4.248, 22.204], [9.469, 4.288, 19.243], [7.793, 0.644, 18.307], [10.494, 2.351, 19.436], [6.684, 4.132, 16.064], [3.992, 3.782, 14.906], [0.965, 2.804, 14.837], [8.589, 9.342, 15.731], [4.214, 5.021, 14.241], [3.88, 8.118, 16.465], [1.59, 5.963, 18.048], [6.821, 8.073, 15.61], [4.726, 1.219, 15.203], [2.733, 4.32, 18.556], [4.139, 5.761, 18.022], [1.736, 7.651, 11.572], [4.01, 2.734, 17.832], [6.585, 2.401, 18.031], [9.423, 6.422, 16.513], [2.772, 2.054, 14.449], [5.16, 9.506, 15.865], [5.358, 2.665, 16.297], [6.684, 9.367, 18.434], [9.822, 0.215, 15.111], [0.168, 1.643, 16.192], [9.234, 0.702, 19.763], [3.467, 5.354, 13.118]]}, "structure_after_r2SCAN": {"cell_angstrom": [10.5, 10.5, 29.0], "elements": "Si O Si O O Si Si O Si O O O O Si O Si O O O O Si O Si O O Si Si Si O O O O Si O O Si O O O Si O O O Si O Si O O O O O O O Si Si O O O O O O O Si Si Si O Si O O Si O O O Hf O O O Hf Hf O Hf O O O O O O O O O O Hf O O O Hf O O O Hf O O O O O Hf O O O Hf O Hf O Hf Hf O Hf O O O O O Hf Hf O Hf Hf O O O Hf O Hf Hf O O Hf O O O Hf O Hf Hf O O O Zr B O O O O Zr O O O O B Zr Zr Zr O O Zr O O", "tags": "00001100011011111111101000011110101011010100110101001100111000000000110012211121221212212221111111212211222122122122121112221111221221122122211111111111111111111111111", "positions_angstrom": [[4.75, 7.036, 8.614], [2.42, 5.132, 5.868], [0.911, 1.338, 6.133], [9.968, 1.146, 5.364], [8.3, 0.408, 11.974], [7.21, 5.529, 9.288], [4.015, 5.354, 6.246], [6.361, 6.863, 8.824], [9.177, 10.267, 5.797], [10.307, 8.226, 9.866], [5.733, 0.328, 12.147], [8.077, 5.046, 7.966], [1.885, 3.654, 12.34], [4.174, 10.432, 12.423], [6.093, 4.417, 9.734], [0.235, 8.259, 11.441], [2.808, 4.951, 10.309], [9.772, 7.227, 12.209], [4.882, 1.828, 9.776], [2.255, 8.685, 9.191], [1.54, 4.711, 9.333], [4.184, 5.686, 7.854], [3.022, 8.34, 10.574], [8.884, 2.545, 8.078], [4.571, 6.675, 5.457], [6.017, 2.934, 6.22], [1.333, 4.062, 6.461], [6.936, 0.935, 11.288], [4.177, 9.436, 13.67], [7.711, 6.001, 13.251], [3.744, 9.642, 11.082], [9.097, 10.41, 7.437], [0.33, 3.532, 11.777], [2.568, 8.235, 5.477], [3.118, 1.134, 12.628], [8.727, 3.839, 7.105], [0.123, 9.797, 11.956], [6.993, 0.596, 9.68], [7.56, 3.459, 6.016], [8.817, 5.897, 12.085], [10.188, 4.301, 6.468], [6.854, 2.56, 11.367], [1.618, 2.688, 5.627], [0.97, 7.788, 8.829], [1.066, 6.184, 8.917], [9.827, 0.62, 11.463], [4.386, 8.223, 7.553], [10.409, 2.005, 12.057], [6.209, 0.022, 7.472], [9.837, 0.757, 9.859], [0.701, 8.116, 7.295], [10.209, 9.089, 5.276], [0.441, 3.874, 10.184], [3.184, 4.498, 11.799], [6.171, 10.5, 5.842], [0.667, 1.459, 7.732], [8.169, 5.817, 10.578], [4.476, 3.553, 11.683], [4.137, 7.259, 10.095], [5.818, 1.536, 5.381], [7.659, 10.104, 5.267], [1.819, 3.884, 7.983], [4.148, 8.184, 5.931], [5.887, 1.155, 8.582], [1.2, 8.951, 5.991], [4.926, 4.071, 5.828], [9.696, 1.158, 8.323], [5.078, 9.391, 5.341], [9.776, 4.597, 12.367], [5.552, 3.134, 10.565], [1.77, 10.483, 6.002], [5.759, 2.565, 7.791], [0.441, 0.888, 17.704], [4.302, 2.803, 23.003], [0.301, 9.806, 21.415], [6.742, 4.562, 19.55], [7.064, 0.795, 16.008], [5.108, 10.028, 19.31], [6.968, 8.053, 21.9], [2.029, 9.653, 18.117], [4.304, 6.302, 23.002], [3.158, 1.054, 23.425], [9.484, 8.234, 19.617], [5.601, 8.051, 23.373], [1.499, 7.93, 19.741], [0.304, 6.305, 21.415], [5.552, 9.805, 21.417], [7.009, 6.406, 17.615], [0.349, 4.553, 23.37], [8.078, 2.803, 21.612], [8.08, 6.303, 21.61], [2.876, 7.809, 17.873], [8.922, 5.413, 16.026], [8.937, 7.662, 15.397], [5.15, 6.086, 14.603], [5.477, 6.257, 19.259], [8.994, 9.748, 17.319], [1.446, 1.141, 19.816], [8.408, 4.553, 23.423], [0.214, 6.347, 19.284], [5.549, 2.804, 21.416], [3.16, 8.054, 23.424], [4.174, 4.517, 19.704], [4.332, 8.148, 19.24], [0.298, 2.802, 21.412], [9.553, 2.802, 23.0], [3.157, 4.554, 23.428], [1.508, 3.028, 17.71], [5.599, 4.552, 23.372], [9.556, 9.802, 23.003], [6.581, 1.113, 19.761], [9.553, 6.302, 23.0], [0.352, 1.054, 23.372], [7.932, 4.402, 17.677], [1.717, 4.553, 21.899], [2.83, 9.804, 21.613], [2.606, 1.088, 17.844], [5.552, 6.302, 21.415], [9.737, 7.042, 17.524], [6.797, 7.778, 19.843], [1.435, 4.587, 19.781], [8.41, 1.055, 23.427], [4.304, 9.803, 23.002], [6.967, 1.053, 21.902], [9.138, 2.637, 17.341], [0.284, 9.896, 19.242], [8.015, 8.109, 18.314], [3.992, 1.237, 19.546], [2.827, 2.804, 21.614], [2.831, 6.302, 21.613], [5.26, 2.821, 19.38], [5.6, 1.055, 23.374], [1.716, 1.052, 21.898], [7.037, 6.317, 15.072], [4.43, 10.608, 17.387], [8.079, 9.804, 21.619], [1.718, 8.053, 21.899], [2.175, 1.123, 15.797], [8.41, 8.05, 23.426], [0.351, 8.054, 23.371], [6.966, 4.553, 21.899], [9.498, 4.607, 18.977], [7.848, 0.96, 18.099], [10.559, 2.662, 19.153], [6.743, 4.293, 15.828], [4.114, 3.917, 14.664], [1.032, 3.092, 14.684], [8.336, 9.772, 15.411], [4.287, 5.196, 14.103], [3.567, 8.36, 16.151], [1.604, 6.189, 17.756], [6.572, 8.512, 15.296], [4.644, 1.333, 14.894], [2.804, 4.574, 18.206], [4.16, 6.083, 17.734], [1.816, 7.799, 11.552], [4.134, 2.968, 17.482], [6.666, 2.686, 17.837], [9.35, 6.682, 16.268], [2.823, 2.265, 14.221], [4.849, 9.664, 15.508], [5.598, 2.65, 15.993], [6.728, 9.692, 18.173], [9.704, 0.522, 14.818], [0.166, 1.88, 15.918], [9.285, 0.996, 19.521], [3.556, 5.543, 12.964]]}, "run_times": ["melt and quench of 2 cells with the learned potential PET-MAD, 64 runs (167 atoms): 2,121 to 6,222 s each on 4 vCPUs (AMD EPYC, Intel Xeon).", "r²SCAN relaxation, 128 runs (167 atoms): 126 to 1,137 s each on 16 vCPUs (AMD EPYC, Intel Xeon).", "HSE06 single point, 4 runs (167 atoms): 639 to 1,405 s each on 16 vCPUs (AMD EPYC, Intel Xeon)."]}